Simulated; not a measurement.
{"formula": "SrPrCuSe3", "space_group": "Pnma", "property": "orbital make-up of the electronic states", "method": {"name": "r²SCAN+rVV10, with Löwdin's projections of the states", "program": "our DFT code", "known_error": "In our tests on 61 crystals, our DFT code and VASP agreed within 0.05 eV on a centre and 1 point on a share nine times in ten, but another choice of orbitals often changes a share by 10 to 60% of itself, and typically moves a centre by 0.1 eV, or by 0.3 for an early metal's d and 0.7 for a metal's p."}, "notes": ["Our DFT code projects the states on free atoms' orbitals, made orthogonal by Löwdin's method, and our own script averages over energy, so counts and shares are approximate.", "A shell's centre is the mean energy of the middle 80% of its filled states, over all its element's atoms, and its marks are the means around their 10% and 90% points. Its count includes its share of the bonds, so a formally empty shell has one too.", "Energies are from the valence-band top, and states are counted down to −12 eV, or −17 for Pr 5d and Se 4p. A shell may have gaps between its marks, so its centre is a mean and needn't be a level. Weight in a distant band can pull a mark far out, and the centre too.", "The shares of the highest filled and the lowest empty state are means over any states that are degenerate with them. Those within 0.3 eV can differ, since a flatter band nearby can outweigh that state.", "The rest of the states lies in shells that aren't named, such as most elements' outer s, or in no orbital, as between the atoms. Most metals' empty p shells aren't projected on, so their neighbours' counts and shares take in part of that weight.", "The empty d shell of Sr is projected on for the shares, and not for the counts.", "The d shells of Sr and Pr are wide enough to take in part of the neighbours' states, so their weight in the filled states can be too high.", "These states are calculated without spin–orbit coupling, which would split Se 4p.", "The remaining notes are on the crystal's structure and ground state.", "Pr is calculated as trivalent, with its 4f electrons held in the core, so their moment and levels are left out. Its PAW file is pslibrary's, regenerated with an added f projector that was set by agreement with VASP.", "r²SCAN+rVV10 puts Cu's and Ag's filled d levels too high, so such a compound's gap is typically 0.6 to 1.1 eV too narrow, and can close."], "structure": {"cell": {"a": 11.037, "b": 4.149, "c": 13.436}, "sites": [["Sr", "4c", 0.2138, 0.25, 0.0017], ["Pr", "4c", 0.4825, 0.25, 0.7655], ["Cu", "4c", 0.2657, 0.25, 0.2787], ["Se", "4c", 0.1033, 0.25, 0.4025], ["Se", "4c", 0.2395, 0.25, 0.672], ["Se", "4c", 0.4482, 0.25, 0.3841]], "relaxed_in": "r²SCAN+rVV10", "starting_structure": "a calculated one from the Materials Project"}, "values": {"filled_shells": {"Pr 5d": {"electrons_per_atom": 2.0, "centre_eV": null, "lower_mark_eV": null, "upper_mark_eV": -0.9}, "Cu 3d": {"electrons_per_atom": 9.8, "centre_eV": -1.76, "lower_mark_eV": -3.1, "upper_mark_eV": -0.6}, "Se 4p": {"electrons_per_atom": 4.9, "centre_eV": -2.57, "lower_mark_eV": -4.1, "upper_mark_eV": -0.7}}, "shares_within_0.3_eV_of_the_valence_band_top_percent": {"Se 4p": 56, "Cu 3d": 37, "Pr 5d": 3, "Sr 4d": 2, "the rest": 2}, "shares_within_0.3_eV_of_the_conduction_band_bottom_percent": {"Pr 5d": 61, "Sr 4d": 21, "Se 4p": 9, "Cu 3d": 4, "the rest": 5}, "shares_of_the_highest_filled_state_percent": {"Se 4p": 62, "Cu 3d": 36, "Sr 4d": 1, "the rest": 1}, "shares_of_the_lowest_empty_state_percent": {"Pr 5d": 59, "Sr 4d": 24, "Se 4p": 7, "Cu 3d": 6, "the rest": 4}}, "ground_state": {"method": "r²SCAN+rVV10", "program": "our DFT code", "energy_above_hull_meV_per_atom": 0, "magnetic_order_without_4f_moments": "none"}, "notes_on_the_results": {"notes": ["Part of Pr 5d lies far down, among the s bands, which pull its lower mark down to −10.5 eV, and can pull its centre too, which comes out at −3.25 eV, so neither is given as a value."]}, "run_times": {"this_property": ["Our DFT code, r²SCAN+rVV10 single point with density of states, 2 runs (24 atoms, 54 k-points, 350-point k-mesh for the density of states): 81 to 98 s each on 16 vCPUs (AMD EPYC).", "Of these, the runs added for the analysis of the shells (methods run: r²SCAN+rVV10) used 22 vCPU-minutes.", "Of these, the runs added for the analysis of the band edges (methods run: r²SCAN+rVV10) used 26 vCPU-minutes.", "A calculation may also rest on runs that weren't added for it."]}}